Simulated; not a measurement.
{"formula": "CsSmGeSe4", "space_group": "P2_12_12_1", "property": "a lanthanide's 4f levels, the gap with them, and whether a valence holds", "method": {"name": "r²SCAN+U on the 4f shell, starting from the crystal as relaxed in r²SCAN+rVV10", "program": "our DFT code", "settings": {"U": 5, "valence": 3}, "run_in": "r²SCAN+U, with Sm³⁺ and U = 5 eV", "in_general": "The crystal is recalculated, unmoved, with U on the 4f electrons, their spins usually parallel, without spin–orbit coupling or multiplets. Gaps are mostly too narrow: at U = 5 eV, EuO gets 0.3 eV in its measured cell, against 0.9 measured (Steeneken, arXiv:1203.6771), and less if relaxed without U. Trivalent ions' 4f levels lie too low against anions' states (empty ones by 1.5–2.5 eV in four oxides), widening Ce³⁺'s gaps. Our DFT code or VASP gives the states and their weights on the 4f shell, and our own scripts steer the shell to its valence and read the levels from those weights.", "caveats": ["This method tends to put a trivalent ion's 4f levels too low against an anion's states. At U = 5 eV, measured gaps put that error at 1.5 to 2.5 eV for the empty levels of four oxides. Filled levels seem at least as far off, and the error may be different beside other anions.", "The U of 5 eV was chosen here among published values, partly by the measured gaps of the lanthanides' sesquioxides, which may have included this crystal.", "Our PAW files hold the 4f electrons of Sm in the core, as those of a trivalent ion, so its 4f moments and levels are left out unless a method treats that shell by name."]}, "values": {"band_gap_with_the_4f_electrons_by_r²SCAN+U_in_eV": 0.78, "position_of_the_highest_filled_4f_level_by_r²SCAN+U_in_eV": -5.3, "position_of_the_lowest_empty_4f_level_by_r²SCAN+U_in_eV": 0.8, "whether_the_4f_shell_keeps_its_valence_in_r²SCAN+U": true}, "structure": {"cell": {"a": 6.713, "b": 7.075, "c": 18.255}, "sites": [["Cs", "4a", -0.0012, 0.0085, 0.0304], ["Sm", "4a", 0.2066, 0.5165, 0.7265], ["Ge", "4a", 0.2113, 0.0186, 0.336], ["Se", "4a", 0.0541, 0.7385, 0.8568], ["Se", "4a", 0.0636, 0.5154, 0.0867], ["Se", "4a", 0.0953, 0.2574, 0.8498], ["Se", "4a", 0.1037, 0.0812, 0.2161]], "relaxed_in": "r²SCAN+rVV10", "starting_structure": "a measured one from the Crystallography Open Database"}, "notes_on_the_results": {"notes": ["4f levels: our DFT code calculated the crystal again in r²SCAN+U, with U − J = 5 eV on Sm's 4f electrons, which are in the valence, without spin–orbit coupling and without moving an atom. It started Sm as Sm³⁺, 4f⁵, with all 4f spins parallel. Its U acts on the neutral atom's orbitals, made orthogonal to their neighbours'.", "The shell keeps that count. Its empty orbitals take 0.14 electrons more, by mixing with the neighbours' states.", "The highest filled 4f level is centred 5.3 eV below the top of the filled states that are less than half 4f, and the lowest empty one 0.8 eV above that top. This method tends to put a trivalent ion's 4f levels too low against an anion's states. At U = 5 eV, measured gaps put that error at 1.5 to 2.5 eV for the empty levels of four oxides. Filled levels seem at least as far off, and the error may be different beside other anions.", "Band gap with the 4f electrons: 0.78 eV, from states that are 1% 4f to states that are 95% 4f. Between the states that are less than half 4f, it is about 2.0 eV.", "The spin moment on Sm, by Hirshfeld's partition, is 5.13 μB, and the net spin moment 5.00 μB per formula unit. By Hund's rules the free ion has an orbital moment too, which is left out here, and which opposes the spin, for J = 5/2 and gJ = 0.71 μB.", "Which orbitals start filled was chosen by a search in PBEsol+U, which doesn't prove that no filling is lower.", "That search and a first r²SCAN+U run were in our DFT code. The final run began from the first one's filling, and was free to descend from it to a nearby lower state.", "Our comparisons with measurement were made on an earlier build, with other PAW data, and haven't been repeated on this one."]}, "run_times": {"this_calculation": ["Our DFT code, r²SCAN+U ground state and band edges, after a search of 4f occupations in PBEsol+U (28 atoms, 8 k-points, spin-polarised): 22 min on 32 vCPUs (Intel Xeon).", "Our DFT code, r²SCAN+U ground state and band edges, from the first run's 4f occupations (28 atoms, 8 k-points, spin-polarised): 55 s on 16 vCPUs (Intel Xeon).", "Together these used 12 vCPU-hours."]}}